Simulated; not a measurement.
{"formula": "C10H4N2S2", "space_group": "P-1", "property": "band gap under pressure", "method": {"name": "r²SCAN+rVV10, from cells of slightly less and more volume with the shape and atoms relaxed, at 0 K", "program": "dft", "known_error": "In our tests of r²SCAN on nine mostly stiff crystals without moments, the gap's dE/d ln V was on average 1.0 eV from the measured one and its dE/dP 7 meV per GPa, though a soft crystal's error per GPa can be many times that."}, "notes": ["Its molecules, chains or layers are only weakly bound to one another, so the modulus, and any slope per GPa, is rough."], "caution": "The crystal's structure or ground state is in some doubt; see the notes after the results.", "values": {"gap_slope_with_pressure_meV_per_GPa": -183, "gap_slope_with_log_volume_eV": 2.34, "least_direct_gap_slope_with_log_volume_eV": 1.26, "hydrostatic_bulk_modulus_GPa": 12.8}, "structure": {"cell": {"a": 3.738, "b": 7.371, "c": 8.069, "alpha": 87.48, "beta": 84.72, "gamma": 82.84}, "sites": [["C", "2i", 0.0163, 0.4379, 0.4329], ["C", "2i", 0.0196, 0.6825, 0.8259], ["C", "2i", 0.0931, 0.5294, 0.7263], ["C", "2i", 0.1467, 0.1668, 0.2577], ["C", "2i", 0.2598, 0.9917, 0.1977], ["H", "2i", 0.0872, 0.6875, 0.9529], ["H", "2i", 0.2264, 0.3985, 0.7681], ["N", "2i", 0.3566, 0.8453, 0.1517], ["S", "2i", 0.2099, 0.2149, 0.4598]], "relaxed_in": "r²SCAN+rVV10", "starting_structure": "a measured one from the Crystallography Open Database"}, "ground_state": {"method": "r²SCAN+rVV10", "program": "dft", "energy_above_hull_meV_per_atom": 333, "band_gap_eV": 1.8, "magnetic_order": "none"}, "notes_on_the_results": {"notes": ["With 2% less and more volume (steps of 0.02 in ln V), and the shape and atoms relaxed, the pressure changes by +0.28 and −0.24 GPa, which is a bulk modulus of 12.8 GPa. Each 1% of volume changes a by 0.48%, b by 0.19% and c by 0.34%, and the angles too.", "The r²SCAN+rVV10 gap changes by −47 meV when squeezed and by +46 meV when stretched, so dE/d ln V is 2.34 eV and dE/dP is −183.1 meV per GPa.", "The least direct gap changes by −26 meV when squeezed and by +25 meV when stretched, so its dE/d ln V is 1.26 eV and its dE/dP is −98.9 meV per GPa.", "The remaining notes are on the crystal's structure and ground state.", "In our tests on crystals of molecules, so narrow a gap in r²SCAN+rVV10 was typically 25 to 40% narrower than HSE06's, which may itself be too narrow."]}, "run_times": {"this_property": ["r²SCAN+rVV10 relaxation in a fixed cell, 11 runs (18 atoms, 192 k-points): from 8 s (1 step) to 74 s (8 steps) on 16 vCPUs, summing to 3.9 min.", "r²SCAN+rVV10 single point with band energies, 3 runs (18 atoms, 48 k-points, bands at 79 k-points): 6 to 10 s each on 16 vCPUs, summing to 24 s.", "Together these used 69 vCPU-minutes."]}}